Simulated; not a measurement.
{"material": "amorphous Ga₀.₉Al₀.₁O₀.₉₁N₀.₃₉ on Si", "family": "amorphous insulators on silicon, germanium and other cubic channels", "design": {"channel": "Si", "host": "Ga", "guest": "Al", "share": 0.1, "nitrogen": 0.3}, "what": "one periodic stack of amorphous Ga₀.₉Al₀.₁O₀.₉₁N₀.₃₉ and Si(001), with two interfaces", "formula": "Al6Ga57N29O67Si88", "method": "A stack is periodic, with two abrupt interfaces on Si(001), and has no native oxide, interlayer, hydrogen or fixed charge. The insulator has just enough extra anions to take the electrons of the faces' cut bonds. The insulator was melted and quenched between the faces by the learned potential PET-MAD, with every mass set to 25 u, under restraints that keep the channel whole, its back bonds free of anions, the anions apart and the film unpolarised. Then r²SCAN relaxed it for up to about eight steps at one k-point, with the channel's inner planes held, and lined up the two sides by the potentials at their atoms. The insulator's edges are medians over 6 cells of the glass alone, which PET-MAD quenched and r²SCAN relaxed. They are from PBE0 with 1/ε∞ of exact exchange, in one snapshot of PET-MAD's zero-point and 300 K vibrations. The channel's edges are HSE06's at r²SCAN's lattice, with the valence edge raised as spin–orbit coupling raises r²SCAN's. The code is our DFT code, but for the channel's lattice and spin–orbit shift and the glass's ε∞, which are VASP's.", "check_against_measurements": {"summary": "This method failed its check, against internal photoemission from one group on 12 channels and photoemission from seven groups on silicon. Between channels, a change in the insulator's conduction edge over the channel's valence edge was 0.68 eV off (root mean square), where 0.5 was allowed and predicting no change gives 0.70. A change of insulator was 0.69 eV off for electrons, against 0.64, and 0.87 for holes, against 0.92. Without silica, both were about twice as far off as predicting no change. Against internal photoemission, the conduction edges of insulators other than silica lay 0.5 eV too low on silicon, on average, and 0.5 eV too high on germanium. Barriers for holes were 0.7 eV too high on average, and Al₂O₃'s and HfO₂'s on silicon 0.9 to 2.3 eV too high. Nine of the alloy channels weren't compared, SiGe among them. The channel's gap, which the barrier for electrons subtracts, is unchecked, as are the density, the permittivity and the bonds.", "properties": {}}, "caveats": ["The potential feels no long-range field, and it sets where the ions near the interface end up, and so the interface's dipole. Melting eight pairs again in r²SCAN moved their mean barriers by up to 0.7 eV, and the standard errors leave that out.", "A stack has a gap if r²SCAN gives it over 0.3 eV at its one k-point. The others are averaged in, and the mean is unsound if they are the majority.", "By our own rule, a cell is partly crystallised if its cations' strongest Bragg peak is over half a perfect crystal's. Glassy ones have 0.15 to 0.4 of it, and some lie between.", "The hybrid's gaps of these glasses can miss those of real films by about 2 eV either way. Silica's is 9.9 eV against a measured 8.9 (Afanas'ev and Stesmans, 2000)."], "this_stack": {"electron_barrier_ev": null, "hole_barrier_ev": null, "r2scan_gap_at_one_k_point_ev": 0.144}, "mean_of_all_stacks": {"electron_barrier_ev": null, "hole_barrier_ev": null, "percent_with_a_gap": 0.0}, "partly_crystallised": false, "strongest_bragg_peak_of_the_cations": 0.183, "mean_atom_of_the_channel_faces": {"bonds_to_insulator_anions": 2.0, "bonds_to_insulator_cations": 0.062, "bonds_along_the_face": 0.0, "share_with_under_four_bonds": 0.0}, "largest_force_left_ev_angstrom": 0.076, "quench_ps": 14.7, "structure_from_learned_potential": {"lattice_angstrom": [[10.88, 0.0, 0.0], [0.0, 10.88, 0.0], [0.0, 0.0, 32.964]], "sites_fractional": [["Si", 0.9724, 0.9807, 0.4148], ["Si", 0.2692, 0.2704, 0.4133], ["Si", 0.9859, 0.4805, 0.4069], ["Si", 0.2666, 0.7809, 0.4174], ["Si", 0.4782, 0.9926, 0.4217], ["Si", 0.7716, 0.2806, 0.4139], ["Si", 0.4731, 0.4765, 0.413], ["Si", 0.7763, 0.756, 0.4136], ["Si", 0.1281, 0.3688, 0.3688], ["Si", 0.3794, 0.1262, 0.373], ["Si", 0.1247, 0.8817, 0.3738], ["Si", 0.3678, 0.6279, 0.3747], ["Si", 0.6226, 0.3768, 0.3715], ["Si", 0.8707, 0.127, 0.3734], ["Si", 0.6222, 0.8767, 0.3779], ["Si", 0.8767, 0.6238, 0.3676], ["Si", 0.9987, 0.2447, 0.3301], ["Si", 0.2512, 0.0036, 0.3314], ["Si", 0.0053, 0.7533, 0.3302], ["Si", 0.2495, 0.503, 0.3304], ["Si", 0.5017, 0.2482, 0.3305], ["Si", 0.7451, 0.9989, 0.3326], ["Si", 0.4998, 0.7514, 0.3334], ["Si", 0.7466, 0.5, 0.3292], ["Si", 0.125, 0.125, 0.2888], ["Si", 0.375, 0.375, 0.2888], ["Si", 0.125, 0.625, 0.2888], ["Si", 0.375, 0.875, 0.2888], ["Si", 0.625, 0.125, 0.2888], ["Si", 0.875, 0.375, 0.2888], ["Si", 0.625, 0.625, 0.2888], ["Si", 0.875, 0.875, 0.2888], ["Si", 0.0, 0.0, 0.2475], ["Si", 0.25, 0.25, 0.2475], ["Si", 0.0, 0.5, 0.2475], ["Si", 0.25, 0.75, 0.2475], ["Si", 0.5, 0.0, 0.2475], ["Si", 0.75, 0.25, 0.2475], ["Si", 0.5, 0.5, 0.2475], ["Si", 0.75, 0.75, 0.2475], ["Si", 0.125, 0.375, 0.2063], ["Si", 0.375, 0.125, 0.2063], ["Si", 0.125, 0.875, 0.2063], ["Si", 0.375, 0.625, 0.2063], ["Si", 0.625, 0.375, 0.2063], ["Si", 0.875, 0.125, 0.2063], ["Si", 0.625, 0.875, 0.2063], ["Si", 0.875, 0.625, 0.2063], ["Si", 0.0, 0.25, 0.165], ["Si", 0.25, 0.0, 0.165], ["Si", 0.0, 0.75, 0.165], ["Si", 0.25, 0.5, 0.165], ["Si", 0.5, 0.25, 0.165], ["Si", 0.75, 0.0, 0.165], ["Si", 0.5, 0.75, 0.165], ["Si", 0.75, 0.5, 0.165], ["Si", 0.125, 0.125, 0.1238], ["Si", 0.375, 0.375, 0.1238], ["Si", 0.125, 0.625, 0.1238], ["Si", 0.375, 0.875, 0.1238], ["Si", 0.625, 0.125, 0.1238], ["Si", 0.875, 0.375, 0.1238], ["Si", 0.625, 0.625, 0.1238], ["Si", 0.875, 0.875, 0.1238], ["Si", 0.0021, 0.9972, 0.0817], ["Si", 0.2529, 0.2507, 0.0807], ["Si", 0.0028, 0.496, 0.081], ["Si", 0.251, 0.7531, 0.0829], ["Si", 0.5011, 0.9958, 0.0812], ["Si", 0.753, 0.2486, 0.0811], ["Si", 0.4993, 0.4964, 0.0826], ["Si", 0.7547, 0.7478, 0.0812], ["Si", 0.1354, 0.3813, 0.0375], ["Si", 0.3748, 0.1193, 0.0394], ["Si", 0.1278, 0.8733, 0.0397], ["Si", 0.3743, 0.6257, 0.0436], ["Si", 0.62, 0.3694, 0.0402], ["Si", 0.8825, 0.1229, 0.0392], ["Si", 0.6297, 0.8721, 0.0392], ["Si", 0.8788, 0.6196, 0.0392], ["Si", 0.0282, 0.2337, 0.999], ["Si", 0.2334, 0.0145, 0.9958], ["Si", 0.0207, 0.7322, 0.9982], ["Si", 0.2376, 0.5364, 0.9953], ["Si", 0.5179, 0.2219, 0.9975], ["Si", 0.7343, 0.0189, 0.9981], ["Si", 0.5188, 0.7237, 0.0012], ["Si", 0.7275, 0.5109, 0.9998], ["O", 0.7609, 0.7005, 0.5456], ["N", 0.6128, 0.4375, 0.6148], ["N", 0.9967, 0.6449, 0.5244], ["O", 0.4587, 0.474, 0.5356], ["Al", 0.8418, 0.1756, 0.7708], ["Ga", 0.1998, 0.3782, 0.8645], ["Ga", 0.4055, 0.6125, 0.9275], ["N", 0.2934, 0.0863, 0.6834], ["Al", 0.5019, 0.0028, 0.8529], ["Ga", 0.2177, 0.1369, 0.4974], ["O", 0.7125, 0.2395, 0.456], ["Ga", 0.1211, 0.0703, 0.6881], ["O", 0.4077, 0.7278, 0.8061], ["O", 0.4709, 0.2457, 0.9526], ["O", 0.048, 0.2136, 0.6695], ["Ga", 0.7365, 0.261, 0.5108], ["N", 0.5445, 0.3247, 0.8677], ["N", 0.559, 0.0998, 0.7281], ["Ga", 0.8459, 0.3313, 0.9289], ["N", 0.3271, 0.0101, 0.5213], ["O", 0.951, 0.8177, 0.9653], ["O", 0.2062, 0.7549, 0.4641], ["Ga", 0.1268, 0.6115, 0.4871], ["Ga", 0.4973, 0.476, 0.8485], ["Ga", 0.8488, 0.5427, 0.5484], ["Ga", 0.1948, 0.1256, 0.9221], ["O", 0.8629, 0.1781, 0.5302], ["Ga", 0.7557, 0.8671, 0.5608], ["O", 0.8485, 0.4202, 0.672], ["O", 0.667, 0.7858, 0.832], ["Ga", 0.8702, 0.7462, 0.5005], ["O", 0.335, 0.8326, 0.7298], ["O", 0.768, 0.9843, 0.9513], ["O", 0.0259, 0.3579, 0.8382], ["N", 0.1264, 0.6351, 0.9755], ["Ga", 0.7592, 0.4656, 0.8089], ["O", 0.6097, 0.356, 0.7009], ["O", 0.3526, 0.3469, 0.6553], ["O", 0.0098, 0.0294, 0.4587], ["N", 0.3277, 0.4777, 0.835], ["Ga", 0.0512, 0.2466, 0.603], ["N", 0.6104, 0.9247, 0.587], ["Ga", 0.8648, 0.582, 0.6392], ["O", 0.9519, 0.2981, 0.7535], ["Ga", 0.0876, 0.6861, 0.5749], ["O", 0.2331, 0.6216, 0.5807], ["O", 0.8776, 0.3862, 0.4233], ["O", 0.8113, 0.1725, 0.7164], ["O", 0.8541, 0.9104, 0.5169], ["N", 0.9998, 0.7113, 0.8854], ["Ga", 0.928, 0.8979, 0.7058], ["O", 0.0334, 0.94, 0.6625], ["Ga", 0.6858, 0.8532, 0.6391], ["O", 0.0269, 0.0119, 0.7339], ["O", 0.2974, 0.0665, 0.7727], ["Al", 0.3636, 0.6045, 0.5515], ["O", 0.8477, 0.9319, 0.8773], ["O", 0.9907, 0.6976, 0.6237], ["Ga", 0.3398, 0.8614, 0.4918], ["Ga", 0.9687, 0.5496, 0.857], ["O", 0.407, 0.7567, 0.5293], ["O", 0.4626, 0.1133, 0.6271], ["N", 0.905, 0.7336, 0.7209], ["N", 0.5403, 0.5904, 0.8905], ["N", 0.7139, 0.6785, 0.655], ["O", 0.7033, 0.1741, 0.6383], ["Ga", 0.4654, 0.129, 0.5127], ["Ga", 0.4622, 0.7468, 0.7091], ["N", 0.9148, 0.5428, 0.7978], ["N", 0.2698, 0.9871, 0.9458], ["Ga", 0.5978, 0.7577, 0.8852], ["O", 0.735, 0.7209, 0.9157], ["N", 0.417, 0.3166, 0.7471], ["N", 0.1895, 0.9271, 0.8202], ["N", 0.8258, 0.2193, 0.8858], ["Ga", 0.958, 0.6937, 0.7738], ["Ga", 0.1335, 0.6437, 0.9178], ["O", 0.1339, 0.1318, 0.9815], ["N", 0.4464, 0.7555, 0.9581], ["N", 0.727, 0.4421, 0.5209], ["Ga", 0.6015, 0.1101, 0.5945], ["O", 0.3405, 0.2525, 0.5119], ["Ga", 0.6995, 0.3484, 0.652], ["Ga", 0.0325, 0.415, 0.7827], ["Ga", 0.7691, 0.0601, 0.9028], ["Ga", 0.0787, 0.8031, 0.8435], ["Ga", 0.9494, 0.0542, 0.5102], ["O", 0.7517, 0.0124, 0.7826], ["O", 0.1029, 0.1088, 0.8761], ["Ga", 0.3922, 0.9696, 0.6535], ["O", 0.0988, 0.4928, 0.8918], ["O", 0.5356, 0.536, 0.4535], ["Al", 0.5676, 0.7059, 0.7968], ["O", 0.6038, 0.5449, 0.8046], ["O", 0.4783, 0.6622, 0.5938], ["O", 0.8387, 0.8965, 0.6087], ["Ga", 0.7365, 0.7254, 0.7116], ["Ga", 0.3024, 0.3796, 0.7852], ["Ga", 0.3297, 0.887, 0.7825], ["N", 0.7208, 0.2897, 0.794], ["O", 0.8941, 0.4852, 0.596], ["Ga", 0.4403, 0.4109, 0.6961], ["Ga", 0.5913, 0.2728, 0.7516], ["O", 0.3229, 0.4942, 0.9569], ["O", 0.0996, 0.0887, 0.5337], ["O", 0.9513, 0.1149, 0.8076], ["Ga", 0.2485, 0.0961, 0.8297], ["N", 0.7638, 0.4564, 0.9523], ["O", 0.1909, 0.1946, 0.4465], ["Ga", 0.3639, 0.4094, 0.4917], ["N", 0.5912, 0.2105, 0.5457], ["Ga", 0.3513, 0.8532, 0.9234], ["O", 0.643, 0.0733, 0.8632], ["Ga", 0.603, 0.9587, 0.7598], ["Ga", 0.2175, 0.9995, 0.5713], ["Ga", 0.6795, 0.5516, 0.4797], ["O", 0.6219, 0.6155, 0.9898], ["O", 0.8778, 0.8652, 0.4229], ["N", 0.2826, 0.7062, 0.894], ["N", 0.7662, 0.6847, 0.4596], ["O", 0.9792, 0.2773, 0.9551], ["Ga", 0.9774, 0.2021, 0.8553], ["O", 0.1325, 0.6668, 0.8131], ["Ga", 0.2872, 0.6466, 0.8368], ["Ga", 0.6773, 0.2406, 0.849], ["O", 0.49, 0.8846, 0.8882], ["Al", 0.3268, 0.2001, 0.6394], ["O", 0.2608, 0.2793, 0.9078], ["O", 0.4895, 0.9541, 0.8025], ["O", 0.2669, 0.541, 0.5054], ["Al", 0.9914, 0.8607, 0.6191], ["N", 0.3683, 0.3769, 0.4342], ["O", 0.7573, 0.9333, 0.6867], ["O", 0.2335, 0.2608, 0.8211], ["Ga", 0.0477, 0.9806, 0.7885], ["O", 0.8017, 0.4871, 0.8671], ["O", 0.1739, 0.4461, 0.758], ["N", 0.9498, 0.8407, 0.8038], ["O", 0.2148, 0.1449, 0.6042], ["Ga", 0.5636, 0.589, 0.6356], ["N", 0.6036, 0.7749, 0.7457], ["O", 0.3813, 0.0991, 0.8677], ["O", 0.4689, 0.5853, 0.6862], ["Ga", 0.6877, 0.0953, 0.6885], ["Ga", 0.7997, 0.8994, 0.8232], ["O", 0.0623, 0.5446, 0.442], ["N", 0.3787, 0.8779, 0.4358], ["Ga", 0.3799, 0.1413, 0.7313], ["Ga", 0.5856, 0.3947, 0.5616], ["O", 0.6348, 0.1291, 0.9925], ["Ga", 0.462, 0.8259, 0.5797], ["Ga", 0.7006, 0.5484, 0.9101], ["O", 0.3314, 0.9043, 0.6052], ["O", 0.0941, 0.8711, 0.5783], ["Ga", 0.9301, 0.293, 0.6982], ["Ga", 0.4286, 0.2485, 0.8995], ["O", 0.5129, 0.8539, 0.6652], ["Ga", 0.8831, 0.8026, 0.9151], ["O", 0.5189, 0.0657, 0.4624]]}, "structure_after_r2scan": {"lattice_angstrom": [[10.88, 0.0, 0.0], [0.0, 10.88, 0.0], [0.0, 0.0, 32.964]], "sites_fractional": [["Si", 0.973, 0.9796, 0.4154], ["Si", 0.2676, 0.2709, 0.4143], ["Si", 0.9846, 0.4795, 0.4083], ["Si", 0.2655, 0.7813, 0.4183], ["Si", 0.4777, 0.9927, 0.4225], ["Si", 0.7698, 0.2815, 0.4146], ["Si", 0.4726, 0.477, 0.414], ["Si", 0.7777, 0.7553, 0.4145], ["Si", 0.1271, 0.3694, 0.369], ["Si", 0.3786, 0.1263, 0.3733], ["Si", 0.1245, 0.8811, 0.374], ["Si", 0.3673, 0.6286, 0.3756], ["Si", 0.6219, 0.3777, 0.372], ["Si", 0.87, 0.1269, 0.3742], ["Si", 0.6224, 0.8763, 0.378], ["Si", 0.8769, 0.6235, 0.3678], ["Si", 0.998, 0.2444, 0.3307], ["Si", 0.2511, 0.0029, 0.3318], ["Si", 0.0049, 0.753, 0.3306], ["Si", 0.2499, 0.5032, 0.3311], ["Si", 0.5016, 0.2486, 0.331], ["Si", 0.7456, 0.9989, 0.333], ["Si", 0.4992, 0.751, 0.3338], ["Si", 0.7465, 0.4996, 0.3298], ["Si", 0.125, 0.125, 0.2888], ["Si", 0.375, 0.375, 0.2888], ["Si", 0.125, 0.625, 0.2888], ["Si", 0.375, 0.875, 0.2888], ["Si", 0.625, 0.125, 0.2888], ["Si", 0.875, 0.375, 0.2888], ["Si", 0.625, 0.625, 0.2888], ["Si", 0.875, 0.875, 0.2888], ["Si", 0.0, 0.0, 0.2475], ["Si", 0.25, 0.25, 0.2475], ["Si", 0.0, 0.5, 0.2475], ["Si", 0.25, 0.75, 0.2475], ["Si", 0.5, 0.0, 0.2475], ["Si", 0.75, 0.25, 0.2475], ["Si", 0.5, 0.5, 0.2475], ["Si", 0.75, 0.75, 0.2475], ["Si", 0.125, 0.375, 0.2063], ["Si", 0.375, 0.125, 0.2063], ["Si", 0.125, 0.875, 0.2063], ["Si", 0.375, 0.625, 0.2063], ["Si", 0.625, 0.375, 0.2063], ["Si", 0.875, 0.125, 0.2063], ["Si", 0.625, 0.875, 0.2063], ["Si", 0.875, 0.625, 0.2063], ["Si", 0.0, 0.25, 0.165], ["Si", 0.25, 0.0, 0.165], ["Si", 0.0, 0.75, 0.165], ["Si", 0.25, 0.5, 0.165], ["Si", 0.5, 0.25, 0.165], ["Si", 0.75, 0.0, 0.165], ["Si", 0.5, 0.75, 0.165], ["Si", 0.75, 0.5, 0.165], ["Si", 0.125, 0.125, 0.1238], ["Si", 0.375, 0.375, 0.1238], ["Si", 0.125, 0.625, 0.1238], ["Si", 0.375, 0.875, 0.1238], ["Si", 0.625, 0.125, 0.1238], ["Si", 0.875, 0.375, 0.1238], ["Si", 0.625, 0.625, 0.1238], ["Si", 0.875, 0.875, 0.1238], ["Si", 0.002, 0.9975, 0.0821], ["Si", 0.2519, 0.2514, 0.081], ["Si", 0.0018, 0.4973, 0.0812], ["Si", 0.2502, 0.7534, 0.0831], ["Si", 0.501, 0.9966, 0.0816], ["Si", 0.7512, 0.2495, 0.0814], ["Si", 0.4977, 0.4977, 0.083], ["Si", 0.7534, 0.7486, 0.0814], ["Si", 0.1342, 0.3823, 0.0376], ["Si", 0.3736, 0.1197, 0.0399], ["Si", 0.1263, 0.8734, 0.0398], ["Si", 0.3729, 0.6265, 0.0436], ["Si", 0.6175, 0.3706, 0.0406], ["Si", 0.8808, 0.1231, 0.0401], ["Si", 0.6283, 0.8732, 0.0392], ["Si", 0.8766, 0.6205, 0.0393], ["Si", 0.0258, 0.2337, 0.0006], ["Si", 0.2315, 0.0161, 0.9968], ["Si", 0.0184, 0.7329, 0.9989], ["Si", 0.2358, 0.5365, 0.9959], ["Si", 0.5163, 0.2226, 0.9985], ["Si", 0.7332, 0.0212, 0.9992], ["Si", 0.5162, 0.7254, 0.0019], ["Si", 0.7243, 0.5128, 0.0009], ["O", 0.7594, 0.7012, 0.5459], ["N", 0.6099, 0.4376, 0.616], ["N", 0.9964, 0.6448, 0.5256], ["O", 0.4577, 0.4747, 0.537], ["Al", 0.838, 0.1784, 0.7718], ["Ga", 0.1959, 0.3798, 0.865], ["Ga", 0.4011, 0.6146, 0.9279], ["N", 0.2926, 0.0878, 0.6835], ["Al", 0.4987, 0.0048, 0.8538], ["Ga", 0.2174, 0.1379, 0.4981], ["O", 0.708, 0.2426, 0.4567], ["Ga", 0.1204, 0.0725, 0.6883], ["O", 0.4054, 0.7308, 0.8067], ["O", 0.4667, 0.2453, 0.9536], ["O", 0.0469, 0.215, 0.6703], ["Ga", 0.7351, 0.2616, 0.5113], ["N", 0.5406, 0.3273, 0.8686], ["N", 0.5574, 0.1023, 0.7289], ["Ga", 0.8423, 0.3318, 0.9303], ["N", 0.3266, 0.012, 0.5221], ["O", 0.9498, 0.8172, 0.9654], ["O", 0.2045, 0.7561, 0.4649], ["Ga", 0.1261, 0.6121, 0.488], ["Ga", 0.4933, 0.4783, 0.8491], ["Ga", 0.8485, 0.5438, 0.5489], ["Ga", 0.1927, 0.1268, 0.9227], ["O", 0.8608, 0.1764, 0.5302], ["Ga", 0.7539, 0.8677, 0.5611], ["O", 0.8462, 0.4218, 0.6732], ["O", 0.6636, 0.7881, 0.8327], ["Ga", 0.8703, 0.7461, 0.5011], ["O", 0.3344, 0.8351, 0.7303], ["O", 0.7672, 0.9854, 0.9523], ["O", 0.0206, 0.3577, 0.8391], ["N", 0.1244, 0.6353, 0.9764], ["Ga", 0.7559, 0.4681, 0.8097], ["O", 0.6084, 0.3582, 0.7017], ["O", 0.3505, 0.3471, 0.6565], ["O", 0.0124, 0.0268, 0.4594], ["N", 0.3234, 0.48, 0.8356], ["Ga", 0.057, 0.2528, 0.6025], ["N", 0.6092, 0.9258, 0.5877], ["Ga", 0.8621, 0.5856, 0.6403], ["O", 0.9478, 0.3003, 0.7543], ["Ga", 0.0872, 0.6863, 0.5758], ["O", 0.2327, 0.6212, 0.5818], ["O", 0.8762, 0.3861, 0.4246], ["O", 0.8092, 0.173, 0.7173], ["O", 0.8546, 0.9103, 0.5177], ["N", 0.9973, 0.7132, 0.8858], ["Ga", 0.9308, 0.8983, 0.706], ["O", 0.0333, 0.9419, 0.6625], ["Ga", 0.6848, 0.8539, 0.6395], ["O", 0.0278, 0.0127, 0.7344], ["O", 0.2953, 0.0704, 0.7725], ["Al", 0.363, 0.6059, 0.5521], ["O", 0.844, 0.9332, 0.8781], ["O", 0.9901, 0.6994, 0.6245], ["Ga", 0.339, 0.8633, 0.4924], ["Ga", 0.962, 0.5515, 0.8584], ["O", 0.4051, 0.7586, 0.5301], ["O", 0.4616, 0.1141, 0.6273], ["N", 0.9051, 0.7356, 0.7222], ["N", 0.5365, 0.5924, 0.8911], ["N", 0.7125, 0.6808, 0.656], ["O", 0.7015, 0.1741, 0.6392], ["Ga", 0.4648, 0.1313, 0.5133], ["Ga", 0.4616, 0.7492, 0.7098], ["N", 0.9122, 0.5457, 0.7992], ["N", 0.2672, 0.9888, 0.9467], ["Ga", 0.5938, 0.7592, 0.886], ["O", 0.7321, 0.7214, 0.9159], ["N", 0.4151, 0.3193, 0.7479], ["N", 0.1865, 0.9317, 0.8205], ["N", 0.8218, 0.221, 0.887], ["Ga", 0.9619, 0.6953, 0.7748], ["Ga", 0.1299, 0.6451, 0.9186], ["O", 0.133, 0.1335, 0.9835], ["N", 0.4447, 0.7566, 0.9583], ["N", 0.7264, 0.4423, 0.522], ["Ga", 0.6011, 0.1111, 0.595], ["O", 0.3409, 0.2544, 0.5118], ["Ga", 0.6984, 0.3491, 0.6528], ["Ga", 0.0277, 0.416, 0.7841], ["Ga", 0.7663, 0.0612, 0.9037], ["Ga", 0.0764, 0.8056, 0.8439], ["Ga", 0.9494, 0.0537, 0.5104], ["O", 0.7475, 0.0156, 0.784], ["O", 0.0973, 0.11, 0.8778], ["Ga", 0.3906, 0.9708, 0.6539], ["O", 0.0951, 0.495, 0.8921], ["O", 0.5332, 0.5327, 0.4555], ["Al", 0.5649, 0.7083, 0.7975], ["O", 0.6005, 0.5472, 0.8052], ["O", 0.4775, 0.6641, 0.5946], ["O", 0.8371, 0.896, 0.6092], ["Ga", 0.7361, 0.733, 0.7124], ["Ga", 0.2989, 0.3815, 0.7858], ["Ga", 0.3261, 0.8907, 0.7828], ["N", 0.7173, 0.2924, 0.795], ["O", 0.8887, 0.4882, 0.5972], ["Ga", 0.4391, 0.4132, 0.6967], ["Ga", 0.5899, 0.2753, 0.7522], ["O", 0.3204, 0.4953, 0.9571], ["O", 0.0987, 0.0901, 0.5345], ["O", 0.9475, 0.1173, 0.8083], ["Ga", 0.248, 0.0988, 0.8293], ["N", 0.7606, 0.458, 0.9532], ["O", 0.1885, 0.1969, 0.4476], ["Ga", 0.3654, 0.4122, 0.4921], ["N", 0.5905, 0.2122, 0.5464], ["Ga", 0.3487, 0.855, 0.9242], ["O", 0.6388, 0.0758, 0.8647], ["Ga", 0.5998, 0.9615, 0.761], ["Ga", 0.2162, 0.0005, 0.5717], ["Ga", 0.6782, 0.552, 0.4808], ["O", 0.6194, 0.6177, 0.9907], ["O", 0.8789, 0.8639, 0.4239], ["N", 0.2783, 0.7081, 0.8942], ["N", 0.7654, 0.6837, 0.4603], ["O", 0.9746, 0.2763, 0.9567], ["Ga", 0.9732, 0.2025, 0.8566], ["O", 0.1317, 0.6748, 0.8112], ["Ga", 0.2838, 0.6496, 0.8368], ["Ga", 0.6744, 0.2433, 0.8504], ["O", 0.4857, 0.8859, 0.8885], ["Al", 0.3263, 0.2009, 0.6397], ["O", 0.2571, 0.2813, 0.9082], ["O", 0.4855, 0.9584, 0.8032], ["O", 0.2672, 0.5428, 0.506], ["Al", 0.9905, 0.8623, 0.6192], ["N", 0.3668, 0.3774, 0.4343], ["O", 0.7568, 0.9322, 0.6876], ["O", 0.2301, 0.263, 0.8216], ["Ga", 0.0435, 0.9836, 0.7892], ["O", 0.7961, 0.4889, 0.8678], ["O", 0.1691, 0.4471, 0.7592], ["N", 0.947, 0.8437, 0.8047], ["O", 0.2139, 0.1461, 0.6047], ["Ga", 0.5629, 0.5903, 0.6363], ["N", 0.6023, 0.7781, 0.7466], ["O", 0.3781, 0.1015, 0.8681], ["O", 0.4683, 0.5875, 0.687], ["Ga", 0.6865, 0.0948, 0.6895], ["Ga", 0.7964, 0.9009, 0.824], ["O", 0.06, 0.5422, 0.4439], ["N", 0.3771, 0.8792, 0.4361], ["Ga", 0.3787, 0.1442, 0.7313], ["Ga", 0.5866, 0.3968, 0.5624], ["O", 0.6353, 0.1326, 0.9925], ["Ga", 0.4605, 0.8275, 0.5802], ["Ga", 0.6958, 0.5492, 0.9111], ["O", 0.3297, 0.9055, 0.6058], ["O", 0.0935, 0.8713, 0.5784], ["Ga", 0.9287, 0.2938, 0.6989], ["Ga", 0.425, 0.25, 0.9004], ["O", 0.5126, 0.857, 0.6662], ["Ga", 0.8796, 0.8037, 0.9157], ["O", 0.5181, 0.065, 0.4634]]}, "definitions": "The barrier for holes is the channel's valence edge less the insulator's, and that for electrons is the insulator's conduction edge less the channel's. By our own rule, the glass's valence edge passes over one filled level for every 20 anions, which in oxides usually puts it 0.2 to 0.7 eV under the highest, and with nitrogen can put it further. Its conduction edge passes over up to as many empty levels that are spread over fewer than ten atoms.", "notes_on_the_results": {"why_null": "Most of this design's stacks have no gap, so charge can cross their interfaces and pin the line-up. The mean barriers are left null, as are those of each stack with no gap."}, "run_times": ["r²SCAN and HSE06 on the channel's crystal in our DFT code (8 atoms): 26 s on 16 vCPUs (Intel Xeon).", "melt, quench and vibrations of the glass with PET-MAD, 6 runs (129 atoms): 1,239 to 4,733 s each on 4 vCPUs (AMD EPYC, Intel Xeon).", "r²SCAN relaxation of the glass in our DFT code, 6 runs (129 atoms): 116 to 1,002 s each on 16 vCPUs (AMD EPYC, Intel Xeon).", "levels of the glass in our DFT code, once with HSE06 and twice with dielectric-dependent PBE0, 6 runs (129 atoms): 725 to 1,958 s each on 16 vCPUs (AMD EPYC, Intel Xeon).", "melt and quench of the insulator on the channel with PET-MAD, 10 runs (247 atoms): 1,056 to 2,145 s each on 16 vCPUs (AMD EPYC).", "r²SCAN relaxation of the stack in our DFT code, 10 runs (247 atoms): 146 to 595 s each on 16 vCPUs (AMD EPYC, Intel Xeon)."]}